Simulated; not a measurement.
{"formula": "Ba3Nb2S7", "space_group": "I4/mmm", "property": "electric field gradients and quadrupole couplings", "method": {"name": "r²SCAN+rVV10", "program": "dft", "known_error": "In our tests on 74 crystals, 83 quadrupole couplings of various elements lay typically 10% from the measured ones, and within 25% four times in five, though small ones can be far off."}, "caution": "Some of these results are doubtful; see the notes after them.", "structure": {"cell": {"a": 4.822, "c": 25.423}, "sites": [["Ba", "2a", 0, 0, 0], ["Ba", "4e", 0, 0, 0.1831], ["Nb", "4e", 0, 0, 0.4042], ["S", "2b", 0, 0, 0.5], ["S", "4e", 0, 0, 0.3042], ["S", "8g", 0, 0.5, 0.0956]], "relaxed_in": "r²SCAN+rVV10", "starting_structure": "a calculated one from the Alexandria database"}, "values": {"sites": null}, "ground_state": {"method": "r²SCAN+rVV10", "program": "dft", "energy_above_hull_meV_per_atom": 16, "magnetic_order": "none"}, "notes_on_the_results": {"notes": ["The gradients are for atoms at rest. Vzz is the tensor's principal value of largest size, in 10²¹ V/m², and η its asymmetry. C_Q is the size of eQVzz/h, for ⁹³Nb, which has spin 9/2 and Q = −320 mb (Stone, IAEA, INDC(NDS)-0833, 2021). A site's number counts its element's sites in the structure's order. None is given as a value, since a gradient at Nb didn't settle.", "The gradient at Nb didn't settle, since its Vzz of about +0.73 changes by 0.27 on a coarser mesh of k-points.", "Vzz at other sites: Ba1 +0.52, Ba2 −3.15, S1 +1.44, S2 +2.83, S3 +1.45.", "At another element's site that isn't called unsure, a coarser mesh of k-points may change the gradient by up to a quarter, or by 0.04 × 10²¹ V/m² where it is small."]}, "run_times": {"this_property": ["r²SCAN+rVV10 single point with electric field gradients (12 atoms, 675 k-points): 9 s on 16 vCPUs (AMD EPYC).", "r²SCAN+rVV10 single point with electric field gradients (12 atoms, 288 k-points): 22 s on 4 vCPUs (AMD EPYC).", "Together these used 3.9 vCPU-minutes."]}}